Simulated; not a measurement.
{"formula": "Zr2FePtBi2", "space_group": "I-42d", "property": "band gap", "method": {"name": "HSE06, without phonons or spin–orbit coupling, but for the values that name the coupling", "program": "dft", "known_error": "In our tests on eight compounds of Cr, Fe, Co or Ni without moments, HSE06's gap was always wider than the measured one, by 0.5 to 2.3 eV, about as much as it lay above plain r²SCAN's."}, "notes": ["The change that spin–orbit coupling makes to the gap is from HSE06 made self-consistent with it.", "Coordinates of k are in the reciprocal axes of the conventional cell.", "The remaining notes are on the crystal's structure and ground state.", "r²SCAN puts the magnetic metals Cr, Fe and Co too low in energy beside many of their compounds, so one that has been made can seem unstable, most of all where that element is among its competing phases."], "structure": {"cell": {"a": 6.374, "c": 12.62}, "sites": [["Zr", "8d", 0.2437, 0.25, 0.125], ["Fe", "4a", 0, 0, 0], ["Pt", "4b", 0, 0, 0.5], ["Bi", "8d", 0.7707, 0.25, 0.125]], "relaxed_in": "r²SCAN", "starting_structure": "a calculated one from the Open Quantum Materials Database"}, "values": {"band_gap_eV": 1.37, "gap_type": "indirect", "valence_top_at": "zone-boundary point k = (0.5, 0.5, 0)", "conduction_bottom_at": "Γ", "least_direct_gap_eV": 1.45, "least_direct_gap_at": "Γ", "band_gap_with_spin_orbit_eV": 1.36, "gap_type_with_spin_orbit": "indirect, but nearly direct", "least_direct_gap_with_spin_orbit_eV": 1.38}, "ground_state": {"method": "r²SCAN", "program": "dft", "energy_above_hull_meV_per_atom": 71, "band_gap_eV": 0.92, "band_gap_with_spin_orbit_eV": 0.93, "magnetic_order": "none"}, "notes_on_the_results": {"notes": ["The coupling changes the ground state's gap, and its direct gaps on average, by so little that the bands are taken not to be inverted by it."]}, "run_times": {"this_property": ["HSE06 single point with band energies, 2 runs (12 atoms): 37 s (32 k-points, bands at 2 k-points) and 71 s (75 k-points, bands at 4 k-points) on 16 vCPUs (AMD EPYC).", "HSE06+SOC single point with band energies (12 atoms, 75 k-points, bands at 1 k-point): 4.4 min on 32 vCPUs (AMD EPYC).", "Together these used 2.8 vCPU-hours."]}}